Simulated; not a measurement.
{"formula": "Cs3Pm2DySe6", "space_group": "C2/m", "property": "refractive index and optical absorption", "method": {"name": "r²SCAN+rVV10 by independent particles, moved to HSE06's gap, without excitons, local fields, phonons or spin–orbit coupling", "program": "our DFT code", "known_error": "We have no test with 4f electrons held in the core, and in our tests on 54 other crystals with direct gaps over 1.2 eV, it missed the refractive index measured below the gap by 3% on average."}, "notes": ["The 4f electrons of Pm and Dy are held in the core, so every transition from or to them is missing, and the real crystal can absorb light below these onsets.", "The onsets share the error of HSE06's gap. In our tests on six semiconductors with 4f electrons in the core, HSE06's gap was narrower than the measured one, mostly an edge of absorption, by 0.35 eV on average and by up to 0.6.", "Coordinates of k are in the reciprocal axes of the conventional cell.", "The remaining notes are on the crystal's structure and ground state.", "Pm and Dy are calculated as trivalent, with their 4f electrons held in the core, so those moments and levels are left out. Their PAW files are pslibrary's, regenerated with an added f projector that was set by agreement with VASP.", "The gap in r²SCAN+rVV10 is usually too narrow, but the 4f levels that are left out, above all Pr's and Tb's, can really lie inside a wide gap, and make the real one narrower still."], "values": {"refractive_index_at_long_wavelengths": 2.29, "electronic_permittivity": 5.23, "refractive_index_at_589_nm": 2.44, "refractive_index_at_589_nm_by_polarisation": {"perpendicular to the ab plane": 2.36, "along a": 2.48, "along b": 2.48}, "birefringence_at_long_wavelengths": 0.084, "birefringence_at_589_nm": 0.119, "abbe_number": 10, "onset_of_direct_absorption_at_1_per_μm_eV": 3.18, "onset_above_band_gap_eV": 0.63, "onset_of_direct_absorption_at_10_per_μm_eV": 3.29, "direct_absorption_at_589_nm_per_μm": 0, "efficiency_of_an_ideal_solar_cell_0.5_μm_thick_by_direct_absorption_percent": 2.4}, "structure": {"cell": {"a": 7.413, "b": 12.841, "c": 8.689, "beta": 106.53}, "sites": [["Cs", "2a", 0, 0, 0], ["Cs", "4g", 0, 0.3316, 0], ["Pm", "4h", 0, 0.1665, 0.5], ["Dy", "2d", 0, 0.5, 0.5], ["Se", "4i", 0.2368, 0, 0.6902], ["Se", "8j", 0.2263, 0.3368, 0.6893]], "relaxed_in": "r²SCAN+rVV10", "starting_structure": "a calculated one from the Alexandria database"}, "ground_state": {"method": "r²SCAN+rVV10", "program": "our DFT code", "energy_above_hull_meV_per_atom": 3, "magnetic_order_without_4f_moments": "none"}, "notes_on_the_results": {"notes": ["Every transition is moved up by 0.52 eV, which makes the least direct gap 2.97 eV, as in HSE06. The band gap in HSE06 is 2.56 eV, and without phonons nothing is absorbed between the two.", "The transition across r²SCAN+rVV10's least direct gap, at a point near k = (0.5, 0.39, −0.5), is forbidden or nearly so: its Kane energy 2|p|²/m is under 0.01 eV. The first transition at that point whose mean Kane energy is 1 eV or more lies 0.26 eV higher.", "Up to 10 eV, the mean ε₂, smoothed by 0.1 eV, has peaks of 7.2 at 3.9 eV and 9.2 at 7.0 eV.", "Sunlight (AM1.5G) offers 5.5 mA/cm² above the band gap of 2.56 eV, of which a film 500 nm thick on a mirror, with no reflection at its front, absorbs 1.2 by direct transitions. With only the radiative loss of a perfect absorber with that gap, a film's efficiency would be 2.4%. With so indirect a gap a real film also absorbs with a phonon's help, as silicon does, and could be far more efficient."]}, "run_times": {"this_property": ["Our DFT code, HSE06 single point with band energies (12 atoms, 3×3×3 k-mesh, bands at 6 k-points): 3.1 min on 16 vCPUs (AMD EPYC).", "Our DFT code, r²SCAN+rVV10 single point with independent-particle optics (12 atoms, 48 k-points, 162 bands, k·p interpolation between the k-points): 2.4 min on 4 vCPUs (Intel Xeon).", "Our DFT code, r²SCAN+rVV10 single point with independent-particle optics (12 atoms, 48 k-points, 1 k-point for the optics, 39 empty bands): 45 s on 4 vCPUs (Intel Xeon).", "Together these used 62 vCPU-minutes."]}}